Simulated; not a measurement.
{"formula": "MgRhAs", "space_group": "P4/nmm", "property": "plasma frequency and Fermi velocity", "method": {"name": "r²SCAN", "program": "The DFT code and BoltzTraP2 26.3.1", "known_error": "In our tests on 28 metals, its plasma frequencies missed the measured ones by 13% in the median and were mostly too high, most of all in the magnets Fe and FeSn, at 1.7 and 2.6 times the measured."}, "notes": ["BoltzTraP2 interpolated the bands from 196 irreducible k-points. The sums over the Fermi surface are at 300 K, without spin–orbit coupling. The plasma frequency is Drude's, unscreened. All electrons are taken to have one mean free path λ, which isn't calculated. Correlations that make electrons heavier are left out.", "These are the figures of the magnetic order that is given, and can change much with that order."], "caution": "The crystal's structure or ground state is in some doubt; see the notes after the results.", "values": {"plasma_frequency_eV": 3.44, "rms_fermi_velocity_1e5_m_per_s": 4.01, "resistivity_times_mean_free_path_1e-16_ohm_m2": 18.1, "lowest_plasma_frequency_eV": 3.25, "highest_plasma_frequency_eV": 3.78, "resistivity_times_mean_free_path_along_best_axis_1e-16_ohm_m2": 13.7, "resistivity_times_mean_free_path_along_worst_axis_1e-16_ohm_m2": 21.6, "spin_polarisation_of_current_percent": 13}, "structure": {"origin_choice": 2, "cell": {"a": 4.071, "c": 6.099}, "sites": [["Mg", "2c", 0.25, 0.25, 0.3101], ["Rh", "2a", 0.75, 0.25, 0], ["As", "2c", 0.25, 0.25, 0.7479]], "relaxed_in": "r²SCAN", "starting_structure": "a calculated one from the Alexandria database"}, "ground_state": {"method": "r²SCAN", "program": "dft", "energy_above_hull_meV_per_atom": 108, "magnetic_order": "ferromagnetic", "kind_of_order_is_decided_in_this_method": false}, "notes_on_the_results": {"notes": ["The plasma frequency is 3.25 eV in the ab plane and 3.78 along c, with a root mean square of 3.44.", "The resistivity times λ is 21.6 × 10⁻¹⁶ Ω m² in the ab plane and 13.7 along c, with a harmonic mean of 18.1.", "The mean plasma frequency is 2.58 eV for the majority spin and 2.27 eV for the minority spin, which add in squares. In these sums the two spins have 0.26 and 0.22 states per eV and atom, with root-mean-square velocities of 4.11 and 3.90 × 10⁵ m/s. With one relaxation time, the current's spin polarisation is 13%, in favour of the majority spin.", "The remaining notes are on the crystal's structure and ground state.", "The magnetic order is undecided, since the lowest states are too close to rank with confidence. DFT often gives a metal weak moments that the real one lacks, so this one's may not be real."]}, "run_times": {"this_property": ["r²SCAN single point with band energies (6 atoms, 864 k-points, bands at 84 k-points, spin-polarised): 80 s on 4 vCPUs (AMD EPYC).", "r²SCAN single point with band energies, 2 runs (6 atoms, 864 k-points, spin-polarised): 16 s (bands at 196 k-points) and 22 s (bands at 320 k-points) on 16 vCPUs (AMD EPYC).", "BoltzTraP2, band interpolation and Boltzmann transport, 2 runs (6 atoms, 8 bands): 6 s (84 irreducible k-points) and 7 s (196 irreducible k-points) on 4 vCPUs (AMD EPYC).", "Together these used 16 vCPU-minutes."]}}